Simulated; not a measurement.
{"formula": "MgV2O4", "space_group": "I4_1/a", "property": "lattice thermal conductivity", "of": {"temperature_K": 300}, "method": {"name": "the phonons' Boltzmann equation with three-phonon, four-phonon and isotope scattering but none by spins, and wave-like tunnelling between branches, on forces from r²SCAN+U", "program": "The DFT code, phono3py 4.13 and FourPhonon 1.3, with our own scripts for the force constants", "known_error": "In our test of r²SCAN near 300 K on 44 crystals that are bonded in three dimensions, it lay typically 13% above single crystals' measured values and 50% above polycrystals', and one in ten was off by a factor of 2. None of those was a metal or a magnet, or held hydrogen."}, "notes": ["The crystal is taken as perfectly ordered, and any mixing of its elements on one kind of site, as in a solid solution, would usually lower the conductivity, and greatly if their masses differ widely.", "The conductivity is a mean over directions, for the perfect lattice as it is at 0 K, whether or not that survives to this temperature.", "The force constants were fitted to the forces in 50 randomly displaced supercells, with Born charges found by perturbation theory with PBEsol+U, on the crystal as relaxed in that.", "The strongest bonds set the cubic forces' share, which says little of a loosely held atom.", "The carriers' medians are weighted by the heat that each mode carries, and that of the free path needn't be the product of the other two. These medians follow whichever modes still carry the heat, so more scattering can raise them.", "Branches are counted from the lowest at each wavevector.", "The phonons' mesh has 490 wavevectors, and a listed mode's share of the heat is that of all its equivalent wavevectors together. The modes nearest Γ also stand for the longer waves that the mesh misses, so their shares, and those of the lowest frequencies, depend on the mesh.", "Tunnelling between branches is in the conductivity, and is left out of the shares of the heat and of the medians. Tunnelling isn't calculated again for any figure in grains, with one isotope or without four-phonon scattering.", "The grains' walls are taken to scatter every phonon.", "The heat capacity and the diffusivity too are the vibrations' alone.", "Wavevectors q are in the reciprocal axes of the conventional cell.", "The remaining notes are on the crystal's structure and ground state.", "In our tests on oxides, the gap in r²SCAN with a U missed measured ones by 0.5 eV on average, and was about as often too wide as too narrow.", "r²SCAN+U can choose the wrong magnetic order, or give one to a crystal that really has none.", "With a U, an order of the d orbitals can distort a crystal far more than it really does."], "structure": {"origin_choice": 2, "cell": {"a": 5.991, "c": 8.342}, "sites": [["Mg", "4a", 0, 0.25, 0.125], ["V", "8d", 0, 0, 0.5], ["O", "16f", 0.0083, 0.0189, 0.7396]], "relaxed_in": "r²SCAN+U (U = 1 eV on V)", "starting_structure": "a measured one from the Crystallography Open Database"}, "values": {"conductivity_W_per_m_K": 35, "conductivity_by_axis_W_per_m_K": {"a": 35, "b": 35, "c": 36}, "isotopically_pure_conductivity_W_per_m_K": 35, "conductivity_in_100_nm_grains_W_per_m_K": 15, "lattice_thermal_diffusivity_mm2_per_s": 12, "isochoric_heat_capacity_MJ_per_m3_K": 2.85, "heat_carriers": {"median_free_path_nm": 150, "median_speed_km_per_s": 4.2, "median_lifetime_ps": 32, "percent_of_heat_capacity_that_carries_half_the_heat": 0.95}, "frequency_below_which_heat_is_carried_cm-1": {"50%": 91, "90%": 191}, "percent_of_heat_by_frequency_cm-1": {"0 to 50": 17, "50 to 100": 39, "100 to 150": 31, "150 to 200": 4, "200 to 250": 3, "250 to 300": 2, "over 300": 4}, "percent_of_heat_by_branch": {"1": 25, "2": 38, "3": 26, "4": 1, "5": 1, "6": 1, "7 to 42": 8}, "modes_that_carry_the_most_heat": [{"branch": 3, "at": "q = (1/7, 0, 1/5)", "equivalent_wavevectors": 8, "frequency_cm-1": 93, "speed_km_per_s": 7.9, "lifetime_ps": 47, "percent_of_heat": 5.9}, {"branch": 3, "at": "q = (1/7, 0, 0)", "equivalent_wavevectors": 4, "frequency_cm-1": 63, "speed_km_per_s": 7.8, "lifetime_ps": 68, "percent_of_heat": 4.8}, {"branch": 2, "at": "q = (1/7, 0, 0)", "equivalent_wavevectors": 4, "frequency_cm-1": 37, "speed_km_per_s": 4.6, "lifetime_ps": 180, "percent_of_heat": 4.5}, {"branch": 3, "at": "q = (1/7, 1/7, 1/5)", "equivalent_wavevectors": 8, "frequency_cm-1": 110, "speed_km_per_s": 7.4, "lifetime_ps": 27, "percent_of_heat": 2.7}, {"branch": 2, "at": "q = (1/7, 0, 1/5)", "equivalent_wavevectors": 8, "frequency_cm-1": 47, "speed_km_per_s": 4.2, "lifetime_ps": 71, "percent_of_heat": 2.5}, {"branch": 2, "at": "q = (1/7, 1/7, 1/5)", "equivalent_wavevectors": 8, "frequency_cm-1": 61, "speed_km_per_s": 4.4, "lifetime_ps": 72, "percent_of_heat": 2.5}, {"branch": 2, "at": "q = (0, 0, 1/5)", "equivalent_wavevectors": 2, "frequency_cm-1": 37, "speed_km_per_s": 4.6, "lifetime_ps": 170, "percent_of_heat": 2.2}, {"branch": 1, "at": "q = (0, 0, 1/5)", "equivalent_wavevectors": 2, "frequency_cm-1": 37, "speed_km_per_s": 4.6, "lifetime_ps": 170, "percent_of_heat": 2.2}], "heat_capacity_weighted_anharmonic_linewidth_percent_of_frequency": 0.74, "cubic_forces_at_classical_thermal_displacements_percent_of_harmonic": 16, "four_phonon_percent_of_heat_carrying_phonons_scattering": 3, "tunnelling_percent_of_conductivity": 1}, "ground_state": {"method": "r²SCAN+U", "program": "dft", "energy_above_hull_meV_per_atom": 0, "magnetic_order": "antiferromagnetic"}, "notes_on_the_results": {"notes": ["The forces are those of the antiferromagnetic state that was calculated, at 0 K. Its spins or orbitals then have less symmetry than the crystal, so the fit averages the force constants over their domains, and misses the harmonic forces by 2.6%. Heat that the spins carry is left out, and so is their scattering of phonons. That scattering would lower the lattice's part, above all where the spins are disordered. In our test at 300 K, MnF₂, MnO and MnTe, and NiO and Fe₂O₃ with a U, came out at 0.7 to 1.4 times their measured conductivities, but Cr₂O₃ at 3.4 times.", "The conductivity would be 3% higher without four-phonon scattering, and unchanged in the relaxation-time approximation.", "Our own correction for the longest sound waves, which phono3py's mesh samples poorly, gives 15% of the conductivity.", "A separate calculation of its harmonic spectrum, by frozen waves, found no imaginary mode at its own wavevectors.", "The remaining notes are on the crystal's structure and ground state.", "The crystal's relaxation began in space group Fd-3m with 14 atoms in the primitive cell, and didn't keep that symmetry."]}, "run_times": {"this_property": ["Drawing of randomly displaced supercells: 2 s on 4 vCPUs (AMD EPYC).", "r²SCAN+U single point, 49 runs (spin-polarised): from 2.6 min (112 atoms, 4 k-points) to 1.7 h (140 atoms, 12 k-points) on 16 vCPUs, summing to 11 h.", "r²SCAN+U single point, 5 runs (spin-polarised): from 8.4 min (84 atoms, 2×2×2 k-mesh) to 90 min (140 atoms, 2×2×2 k-mesh) on 32 vCPUs, summing to 3.8 h.", "r²SCAN+U single point, with its SCF unconverged, 4 runs (spin-polarised): from 6.2 min (84 atoms, 2×2×2 k-mesh) to 38 min (140 atoms, 2×2×2 k-mesh) on 16 vCPUs (AMD EPYC), summing to 85 min.", "PBEsol+U single point, 2 runs (28 atoms, 36 k-points, spin-polarised): 27 to 38 s each on 4 vCPUs (AMD EPYC).", "PBEsol+U search for the lowest filling of the orbitals (28 atoms, 8 k-points, spin-polarised, light settings): 93 s on 4 vCPUs (AMD EPYC).", "PBEsol+U relaxation, 2 runs (28 atoms, spin-polarised): 51 s (36 k-points, 8 steps) and 2.0 min (150 k-points, 2 steps) on 16 vCPUs.", "PBEsol+U single point with band energies, 2 runs (28 atoms, 150 k-points, spin-polarised): 78 s (bands at 24 k-points) and 1.7 min (bands at 54 k-points) on 16 vCPUs (AMD EPYC).", "PBEsol+U DFPT permittivity and Born charges with their ground state (28 atoms, 64 k-points, 64-point k-mesh for the field's response in a reduced basis, spin-polarised): 3.6 min on 16 vCPUs (AMD EPYC).", "phono3py and FourPhonon, phonon Boltzmann transport with three-phonon scattering and randomly sampled four-phonon processes, after a fit of force constants to given forces (14 atoms, 490 three-phonon q-points): 5.1 min on 16 vCPUs (AMD EPYC).", "Together these used 317 vCPU-hours."]}}